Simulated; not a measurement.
{"formula": "ZnTe", "space_group": "F-43m", "property": "Seebeck coefficient against doping and temperature", "of": {"carriers": "electrons"}, "method": {"name": "Boltzmann equation at a constant relaxation time, on HSE06's bands with spin–orbit coupling, as our own script fitted them to its levels and r²SCAN's", "program": "The DFT code and BoltzTraP2 26.3.1"}, "notes": ["BoltzTraP2 interpolated the bands from 111 k-points that symmetry leaves distinct, and misses further points near the edges by about 1 meV.", "Each mass is that of one parabolic band with as many electrons and the same conductivity or Seebeck coefficient.", "While one sign of carrier conducts, the coefficient depends on how the relaxation time changes with energy, and not on its length. The second set of values has scattering in proportion to the density of states, which in doped crystals missed measurements by more, nearly always falling short, and sometimes had the wrong sign.", "Doping only moves the Fermi level in the static crystal's bands, which is crude at 10²¹ per cm³. Phonon drag and polarons are left out, and whether the crystal can be so doped or so heated isn't calculated.", "The remaining notes are on the crystal's structure and ground state.", "The gap in r²SCAN+rVV10 is typically 20 to 30% too narrow, by our tests.", "With spin–orbit coupling a gap in r²SCAN+rVV10 is usually too narrow, so it needn't be nearer the real one than the gap without."], "caution": "Some of these results are doubtful; see the notes after them.", "values": {"net_doping_per_cm3": [1e+18, 1e+19, 1e+20, 1e+21], "seebeck_coefficient_microvolt_per_K": {"300 K": [-225, -77, -71, null], "600 K": [-321, -151, -124, null], "900 K": [-419, -246, -179, null]}, "seebeck_coefficient_with_scattering_by_density_of_states_microvolt_per_K": {"300 K": [-176, -44, 55, null], "600 K": [-259, -88, 33, null], "900 K": [-316, -132, 3, null]}, "conductivity_over_relaxation_time_1e18_per_ohm_m_s": {"300 K": [0.22, 2.0, 14, null], "600 K": [0.2, 1.9, 14, null], "900 K": [0.18, 1.7, 13, null]}, "fermi_level_above_the_conduction_band_bottom_eV": {"300 K": [0.01, 0.13, 0.4, null], "600 K": [-0.05, 0.1, 0.37, null], "900 K": [-0.15, 0.05, 0.32, null]}, "conductivity_mass_in_electron_masses": {"300 K": [0.13, 0.14, 0.2, null], "600 K": [0.14, 0.15, 0.21, null], "900 K": [0.16, 0.17, 0.22, null]}, "seebeck_mass_in_electron_masses": {"300 K": [0.12, 0.12, 0.53, null], "600 K": [0.13, 0.14, 0.51, null], "900 K": [0.19, 0.22, 0.57, null]}, "highest_power_factor_over_relaxation_time_1e10_W_per_m_K2_s": {"300 K": 11, "600 K": 39, "900 K": 85}, "doping_at_that_power_factor_per_cm3": {"300 K": 3e+20, "600 K": 3e+20, "900 K": 4e+20}, "seebeck_coefficient_at_that_power_factor_microvolt_per_K": {"300 K": -58, "600 K": -103, "900 K": -140}, "with_a_coefficient_of_at_least_100_microvolt_per_K": {"highest_power_factor_over_relaxation_time_1e10_W_per_m_K2_s": {"300 K": 1.4}, "doping_at_that_power_factor_per_cm3": {"300 K": 3e+18}, "seebeck_coefficient_at_that_power_factor_microvolt_per_K": {"300 K": -136}}, "gap_of_these_bands_eV": 2.02}, "structure": {"cell": {"a": 6.082}, "sites": [["Zn", "4a", 0, 0, 0], ["Te", "4c", 0.25, 0.25, 0.25]], "relaxed_in": "r²SCAN+rVV10", "starting_structure": "a calculated one from the Materials Project"}, "ground_state": {"method": "r²SCAN+rVV10", "program": "dft", "energy_above_hull_meV_per_atom": 0, "magnetic_order": "none"}, "notes_on_the_results": {"notes": ["The bands are r²SCAN's, corrected by a fit to HSE06's own levels at 58 k-points. Near the edges the fit misses a point that is left out of it by about 1 meV, on average.", "The bands have a gap of 2.02 eV, against a gap of 1.60 eV in r²SCAN with spin–orbit coupling.", "Within 0.3 eV of their bottom, the conduction bands have minima at Γ (one valley).", "A null Seebeck coefficient at one doping is where the Fermi level would lie over 0.5 eV beyond the gap, which wasn't calculated.", "The highest power factor is sought among the dopings of 10¹⁷ to 10²¹ per cm³ that give the coefficient the carriers' own sign, and leave the Fermi level within 0.5 eV of the gap. At 600 and 900 K it is still rising at one of those limits. At 300 K its coefficient is under 100 μV/K in size, so the carriers' own conduction of heat would leave a poor thermoelectric.", "The remaining notes are on the crystal's structure and ground state.", "The crystal's relaxation began in space group P3_1 with 6 atoms in the primitive cell, and ended within 0.03 Å of the higher symmetry of space group F-43m."], "on_the_method": {"known_error": "In our only tests with gaps over 1 eV in r²SCAN, on three oxides and TiCoSb, whose gaps reach 2.2 eV, it fell short of all 14 measured coefficients, typically by a third."}}, "run_times": {"this_property": ["r²SCAN single point, 2 runs (2 atoms): 4 s (6×6×6 k-mesh) and 6 s (9×9×9 k-mesh) on 4 vCPUs.", "r²SCAN single point with band energies, 2 runs (2 atoms, 6×6×6 k-mesh): 6 s (bands at 9 k-points) and 7 s (bands at 45 k-points) on 4 vCPUs (AMD EPYC).", "r²SCAN+SOC single point with band energies, 6 runs (2 atoms, 6×6×6 k-mesh): from 6 s (bands at 5 k-points) to 14 s (bands at 67 k-points) on 4 vCPUs, summing to 55 s.", "Gaussian-process model of a hybrid's correction to the bands, 3 runs: 1 to 2 s each on 4 vCPUs (AMD EPYC), summing to 4 s.", "HSE06+SOC single point with band energies, 2 runs (2 atoms, 5×5×5 k-mesh, light settings): 25 s (bands at 20 k-points) and 28 s (bands at 28 k-points) on 16 vCPUs (AMD EPYC).", "BoltzTraP2, band interpolation and Boltzmann transport (2 atoms, 10 bands, 111 irreducible k-points): 15 s on 4 vCPUs (AMD EPYC).", "BoltzTraP2, band interpolation and search for valleys (2 atoms, 10 bands, 111 irreducible k-points): 14 s on 4 vCPUs (AMD EPYC).", "Together these used 22 vCPU-minutes."]}}